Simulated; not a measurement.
{"formula": "K2Pb2Te2S", "space_group": "C2/m", "property": "electric field gradients and quadrupole couplings", "method": {"name": "r²SCAN+rVV10", "program": "dft", "known_error": "In our tests on 74 crystals, 83 quadrupole couplings of various elements lay typically 10% from the measured ones, and within 25% four times in five, though small ones can be far off."}, "notes": ["The gradients are for atoms at rest. Vzz is the tensor's principal value of largest size. A coupling is the size of eQVzz/h, for the isotope's tabulated quadrupole moment Q (Stone, IAEA, INDC(NDS)-0833, 2021).", "Spin–orbit coupling is left out, which can move the gradients at and beside Pb and Te. In our tests it moved some heavy elements' by next to nothing, and Bi's in Bi₂Se₃ by over half.", "We haven't compared a gradient at Pb with measurement, so the known error doesn't cover it.", "The remaining notes are on the crystal's structure and ground state.", "Without spin–orbit coupling, the gap in r²SCAN+rVV10 of a compound of Pb, Bi or Po can be far wider than the real one, as it is in PbTe and Bi₂Te₃.", "With spin–orbit coupling a gap in r²SCAN+rVV10 is usually too narrow, so it needn't be nearer the real one than the gap without."], "caution": "Some of these results are doubtful; see the notes after them.", "values": {"sites": {"K": {"Vzz_1e21_V_per_m2": 2.37, "asymmetry": 0.85, "Vzz_axis": "at 81° to its shortest bond (to S)", "isotope": "39K", "quadrupole_coupling_size_MHz": 3.45, "highest_NQR_line_MHz": 1.92}, "Pb": {"Vzz_1e21_V_per_m2": 12.0, "asymmetry": 0.83}, "Te": {"Vzz_1e21_V_per_m2": 12.9, "asymmetry": 0.07}, "S": {"Vzz_1e21_V_per_m2": 8.26, "asymmetry": 0.58, "isotope": "33S", "quadrupole_coupling_size_MHz": 13.9, "highest_NQR_line_MHz": 7.31}}}, "structure": {"cell": {"a": 16.019, "b": 4.705, "c": 7.638, "beta": 116.41}, "sites": [["K", "4i", 0.4748, 0, 0.2445], ["Pb", "4i", 0.1906, 0, 0.2538], ["Te", "4i", 0.158, 0, 0.6189], ["S", "2a", 0, 0, 0]], "relaxed_in": "r²SCAN+rVV10", "starting_structure": "a calculated one from the Alexandria database"}, "ground_state": {"method": "r²SCAN+rVV10", "program": "dft", "energy_above_hull_meV_per_atom": 89, "magnetic_order": "none"}, "notes_on_the_results": {"notes": ["Where the asymmetry is near 1, Vzz's sign and axis say little."]}, "run_times": {"this_property": ["r²SCAN+rVV10 single point with electric field gradients (7 atoms, 144 k-points): 39 s on 4 vCPUs (Intel Xeon)."]}}